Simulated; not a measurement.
{"formula": "Ca2(C2O4)Cl2·2H2O", "space_group": "C2/m", "property": "point defect", "of": {"defect": "Cl vacancy"}, "method": {"name": "DD-RSH-CAM supercell at one k-point, with the atoms held where r²SCAN left them after a search in PBEsol, and corrected for its size", "program": "VASP 6.6.1, with our DFT code for the band gap and the permittivities, and pydefect 0.10.1 for the correction", "known_error": "Seven anion vacancies' levels were 0.2 eV from measured ones on average."}, "notes": ["Charges from +3 to −1 were calculated, in a supercell of 64 atoms whose images lie 9.8 Å apart. There, at one mean-value k-point, away from Γ, VASP relaxed 15 defect structures with PBEsol, and then, with r²SCAN, the best at each charge that the defect held. A relaxation stops, often at its first step in the second functional, once it is predicted to gain under 4 meV more in the first or 8 meV in the second, and that gain is counted. One that runs out of steps may have up to 50 meV left. The size correction (after Kumagai and Oba) uses a static permittivity of 5.9 to 6.7 by axis.", "VASP then ran DD-RSH-CAM on four of the defect's structures and on the perfect cell, with the atoms held. Those are the states that were stable in r²SCAN or might become so, and the hybrid hasn't tested any other charge. The valence-band top is the perfect cell's highest level, moved by r²SCAN's step from its k-point to the true top, and the gap of 7.7 eV is DD-RSH-CAM's by our DFT code. DD-RSH-CAM's share of exact exchange falls from 100% at short range to 36% at long range, which is the inverse of the crystal's electronic permittivity, and is half way between at 0.3 Å.", "Only the nearest neighbours are listed, so longer bonds may be left out.", "In our tests on nine oxides of Zn, Cd or main-group metals, DD-RSH-CAM's gap was always wider than the measured one, by 0.7 eV on average. So this gap may be too wide, and levels may lie nearer one edge or both than is given.", "The remaining notes are on the crystal's structure and ground state.", "The gap in r²SCAN is typically 20 to 30% too narrow, by our tests."], "caution": "Some of these results are doubtful; see the notes after them.", "values": {"host_band_gap_eV": 7.65, "stable_charges": null, "transition_levels": [{"charges": "+3/+1", "above_valence_band_eV": null, "below_conduction_band_eV": null}, {"charges": "+1/-1", "above_valence_band_eV": null, "below_conduction_band_eV": null}]}, "structure": {"cell": {"a": 9.779, "b": 7.346, "c": 6.931, "beta": 130.84}, "sites": [["Ca", "4i", 0.1364, 0, 0.8866], ["H", "8j", 0.0903, 0.2722, 0.5282], ["C", "4g", 0, 0.3942, 0], ["O", "4h", 0, 0.1895, 0.5], ["O", "8j", 0.1108, 0.3178, 0.9916], ["Cl", "4i", 0.2362, 0, 0.3784]], "relaxed_in": "r²SCAN", "starting_structure": "a measured one from the Crystallography Open Database"}, "ground_state": {"method": "r²SCAN", "program": "our DFT code", "energy_above_hull_meV_per_atom": 2, "magnetic_order": "none"}, "notes_on_the_results": {"notes": ["The study in r²SCAN has these doubts. At a charge of +3, but for the move of the valence-band top to HSE06's, holes are bound hardly more deeply than in the perfect crystal, if at all, and may lie on the host. So that charge isn't counted. At a charge of −1, but for the move of the conduction-band bottom to HSE06's, electrons are bound hardly more deeply than in the perfect crystal, if at all, and may lie on the host. So that charge isn't counted. Whether a charge more positive than +1 is stable isn't known, since that turns on an energy that this method can't give. Whether a charge more negative than +1 is stable isn't known, since that turns on an energy that this method can't give. The hybrid ran only on its structures, so a level beside a charge of +3 and −1 isn't settled here either.", "As the Fermi level rises through the gap, the defect's charge seems to go from +3 to +1, then −1. (+3/+1) isn't settled, and came out 1.92 eV above the valence-band top and 5.73 eV below the conduction-band bottom. It takes more than one electron at once (negative U), and there the charge +2 lies 1.18 eV higher. (+1/−1) isn't settled: at a charge of 0, its electron might trap itself in so polar a crystal, and no distortion that would trap it was calculated. Whatever that state's energy, the charges +1 and −1 cross 5.93 eV above the valence-band top and 1.72 eV below the conduction-band bottom, so the donor level is at least that deep. The charge of −1 may not be stable at all, since the state at a charge of 0 may lie lower.", "Counting from the valence-band top, the study from r²SCAN's energies, in HSE06's gap of 5.3 eV, has (+3/+1) at 0.51 eV; (+1/−1) unsettled at 4.21 eV. That puts (+3/+1) 4.74 eV below HSE06's conduction-band bottom. Not all of that study's levels are settled.", "At a charge of +1, its 2 nearest H (at first 2.16 Å away) move about 0.15 Å outwards. At a charge of −1, one H atom nearby moves 1.5 Å towards the site, and then has 1 H at 0.76 Å, while one other H atom moves 1.5 Å towards the site. At a charge of +3, its 2 nearest H (at first 2.16 Å away) move about 0.1 Å outwards.", "At a charge of +3, DD-RSH-CAM leaves a force of 1.4 eV/Å, net of any in the perfect cell, on an atom, so that state might gain up to some tenths of an eV by relaxing."]}, "run_times": {"this_property": ["Our DFT code, r²SCAN DFPT permittivity and Born charges with their ground state (16 atoms, 45 k-points, further k-points of its own for the field's response): 11 s on 16 vCPUs (AMD EPYC).", "Our DFT code, RPA@r²SCAN dielectric matrix at one q-point with its ground state (16 atoms, 4 k-points, 786 empty bands, 150 eV screening cutoff): 28 s on 16 vCPUs (Intel Xeon).", "Our DFT code, DD-RSH-CAM single point (16 atoms, 3×3×3 k-mesh): 28 s on 16 vCPUs (Intel Xeon).", "Our DFT code, DD-RSH-CAM's screened stand-in single point with band energies (16 atoms, 3×3×3 k-mesh, bands at 5 k-points): 31 s on 16 vCPUs (AMD EPYC).", "Our DFT code, r²SCAN single point (16 atoms, 45 k-points): 8 s on 4 vCPUs (AMD EPYC).", "Our DFT code, HSE06 single point with band energies (16 atoms, 3×3×3 k-mesh, bands at 5 k-points): 40 s on 16 vCPUs (AMD EPYC).", "Our DFT code, r²SCAN single point with band energies (16 atoms, 100 k-points, bands at 4 k-points): 12 s on 4 vCPUs (AMD EPYC).", "Our DFT code, r²SCAN DFPT Γ-point phonons, permittivity and Born charges with their ground state (16 atoms, 45 k-points, further k-points of its own for the field's response): 18 s on 16 vCPUs (AMD EPYC).", "pydefect, finite-size charge corrections, 21 runs: 2 to 4 s each on 4 vCPUs, summing to 50 s.", "Its runs, timed or not, include those on the perfect crystal, and the semilocal search for the defect's structures."]}}